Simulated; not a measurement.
{"formula": "Na3HfF7", "space_group": "Cm", "property": "orbital make-up of the electronic states", "method": {"name": "r²SCAN, with Löwdin's projections of the states", "program": "our DFT code", "known_error": "In our tests on 61 crystals, our DFT code and VASP agreed within 0.05 eV on a centre and 1 point on a share nine times in ten, but another choice of orbitals often changes a share by 10 to 60% of itself, and typically moves a centre by 0.1 eV, or by 0.3 for an early metal's d and 0.7 for a metal's p."}, "notes": ["Our DFT code projects the states on free atoms' orbitals, made orthogonal by Löwdin's method, and our own script averages over energy, so counts and shares are approximate.", "A shell's centre is the mean energy of the middle 80% of its filled states, over all its element's atoms, and its marks are the means around their 10% and 90% points. Its count includes its share of the bonds, so a formally empty shell has one too.", "What a shell has below the lowest energy that is counted, as in the 2s bands of N, O and F, is left out, so its count can be short.", "Energies are from the valence-band top, and states are counted down to −12 eV. A shell may have gaps between its marks, so its centre is a mean and needn't be a level. Weight in a distant band can pull a mark far out, and the centre too.", "The shares of the highest filled and the lowest empty state are means over any states that are degenerate with them. Those within 0.3 eV can differ, since a flatter band nearby can outweigh that state.", "These states are calculated without spin–orbit coupling, which would split Hf 5d.", "The remaining notes are on the crystal's structure and ground state.", "The gap of a halide in r²SCAN is typically 25 to 35% too narrow, by our tests."], "caution": "Some of these results are doubtful; see the notes after them.", "values": {"filled_shells": {"Hf 5d": {"electrons_per_atom": 1.4, "centre_eV": -2.72, "lower_mark_eV": -3.0, "upper_mark_eV": -2.1}, "F 2p": {"electrons_per_atom": 5.7, "centre_eV": -1.52, "lower_mark_eV": -2.9, "upper_mark_eV": -0.4}}, "shares_within_0.3_eV_of_the_valence_band_top_percent": {"F 2p": 99}, "shares_within_0.3_eV_of_the_conduction_band_bottom_percent": {"F 2p": 1, "Hf 5d": 1, "the rest": 98}, "shares_of_the_highest_filled_state_percent": {"F 2p": 100}, "shares_of_the_lowest_empty_state_percent": {"Hf 5d": 1, "the rest": 99}}, "structure": {"cell": {"a": 7.568, "b": 7.704, "c": 6.193, "beta": 124.07}, "sites": [["Na", "2a", 0, 0, 0], ["Na", "4b", 0.0234, 0.2692, 0.5591], ["Hf", "2a", 0.469, 0, 0.0208], ["F", "2a", 0.1396, 0, 0.7593], ["F", "2a", 0.3607, 0, 0.2621], ["F", "2a", 0.662, 0, 0.8855], ["F", "4b", 0.1724, 0.3252, 0.2989], ["F", "4b", 0.3912, 0.2311, 0.8203]], "relaxed_in": "r²SCAN", "starting_structure": "a calculated one from the Materials Project"}, "ground_state": {"method": "r²SCAN", "program": "our DFT code", "energy_above_hull_meV_per_atom": 15, "magnetic_order": "none"}, "notes_on_the_results": {"notes": ["The rest of the states lies in shells that aren't named, such as most elements' outer s, or in no orbital, as between the atoms. At the conduction-band bottom it is so large that the named shells are a poor description. Most metals' empty p shells aren't projected on, so their neighbours' counts and shares take in part of that weight."]}, "run_times": {"this_property": ["Our DFT code, r²SCAN single point with density of states (11 atoms, 5×5×5 k-mesh, 1,584-point k-mesh for the density of states): 69 s on 16 vCPUs (Intel Xeon)."]}}